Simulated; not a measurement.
{"formula": "K2MgMo2O8·2H2O", "space_group": "P-1", "property": "lattice thermal conductivity", "of": {"temperature_K": 600}, "method": {"name": "the phonons' Boltzmann equation with three-phonon, four-phonon and isotope scattering, and wave-like tunnelling between branches, on forces from r²SCAN", "program": "The DFT code, phono3py 4.13 and FourPhonon 1.3, with our own scripts for the force constants", "known_error": "In our tests near 300 K, some in PBEsol, crystals that were too anharmonic for this method or had imaginary modes came out at 0.3 to 4 times the measured value."}, "notes": ["The crystal is taken as perfectly ordered, and any mixing of its elements on one kind of site, as in a solid solution, would usually lower the conductivity, and greatly if their masses differ widely.", "Wavevectors q are in the reciprocal axes of the conventional cell.", "The remaining notes are on the crystal's structure and ground state.", "In a wide-gap oxide of Ti, V, Nb, Ta, Mo or W, the gap in r²SCAN is typically 0 to 15% below the measured edge of absorption, by our tests."], "caution": "Some of these results are doubtful; see the notes after them.", "structure": {"cell": {"a": 5.862, "b": 6.486, "c": 7.7, "alpha": 110.9, "beta": 96.28, "gamma": 109.25}, "sites": [["K", "2i", 0.3383, 0.7108, 0.2425], ["Mg", "1a", 0, 0, 0], ["Mo", "2i", 0.3281, 0.6634, 0.7619], ["O", "2i", 0.0515, 0.986, 0.2672], ["O", "2i", 0.1007, 0.7055, 0.8917], ["O", "2i", 0.2378, 0.3507, 0.6255], ["O", "2i", 0.3547, 0.8128, 0.613], ["O", "2i", 0.3783, 0.2318, 0.0722], ["H", "2i", 0.0745, 0.1317, 0.7041], ["H", "2i", 0.123, 0.1314, 0.389]], "relaxed_in": "r²SCAN", "starting_structure": "a calculated one from the Materials Project"}, "values": {"conductivity_W_per_m_K": null}, "ground_state": {"method": "r²SCAN", "program": "dft", "energy_above_hull_meV_per_atom": 0, "magnetic_order": "none"}, "notes_on_the_results": {"notes": ["The conductivity isn't settled, since the calculation gives its phonons a mean width of 17.3% of their frequencies, counting none as over 100%, which is too wide for the method, whose limit is 8%. That width may be the method's error, since the crystal has stiff bonds, with phonons up to 3471 cm⁻¹, and where such bonds swing, as in a molecular ion, this method can overstate four-phonon scattering. Without four-phonon scattering, whose calculated rates are unsure once they are so high, the mean width would be 5.6%. The fitted force constants give no imaginary phonon.", "The solution itself came to 1.33 W/(m K), as a mean over directions. That and the figures below may be far off, and count as no values. In our tests, crystals that were too anharmonic mostly came out at 0.4 to 0.9 times their measured conductivities, but CuI at 4 times. The force constants were fitted to the forces in 142 randomly displaced supercells, with Born charges found by perturbation theory with r²SCAN.", "By direction, the solution came to 1.25 W/(m K) along a, 1.29 along b and 1.21 along c, and its principal values are 0.97, 1.33 and 1.71. The lowest lies 43° from b.", "The heat capacity is 2.60 MJ/(m³ K). In displacements as large as classical thermal motion's, the cubic forces are 25% of the harmonic ones. The strongest bonds set that figure, which says little of a loosely held atom. Over all the modes, most of which carry little heat, the phonons' widths are on average 17.3% of their frequencies, and would be 5.6% without four-phonon scattering. Four-phonon collisions make 36% of the scattering of those that carry the heat.", "Half of the heat is carried by phonons below 45 cm⁻¹, and nine tenths below 163, in a spectrum that reaches 3471 and whose widest gap runs from 1713 to 3349. Half is carried by free paths of over 4.6 nm, in modes that hold 0.68% of the heat capacity. Half is carried by phonons that are faster than 2.4 km/s, and half by those that live longer than 1.8 ps. These medians follow whichever modes still carry the heat, so more scattering can raise them.", "By frequency, in steps of 50 cm⁻¹ from zero, the shares of the heat are 57, 27, 5, 2, 1, 1 and 2%, with 4% above 350. By branch, counted from the lowest at each wavevector, the first 6 carry 25, 29, 18, 4, 5 and 3%, and the other 51 together 16%.", "These are the 8 modes with the largest shares of the heat on this mesh of 441 wavevectors, each with its number of equivalent wavevectors, its frequency, speed and lifetime, and their joint share: branch 3 at q = (1/9, 0, 0), ×2, 34 cm⁻¹, 4.8 km/s, 4.5 ps, 2.6%; branch 2 at q = (1/9, −1/7, 0), ×2, 23 cm⁻¹, 3.3 km/s, 8.0 ps, 2.5%; branch 3 at q = (1/9, −1/7, 0), ×2, 43 cm⁻¹, 5.0 km/s, 2.9 ps, 2.1%; branch 3 at q = (1/9, 0, −1/7), ×2, 37 cm⁻¹, 4.6 km/s, 3.8 ps, 2.0%; branch 1 at q = (0, 0, 1/7), ×2, 15 cm⁻¹, 2.1 km/s, 18 ps, 2.0%; branch 2 at q = (0, 0, 1/7), ×2, 15 cm⁻¹, 2.3 km/s, 15 ps, 1.9%; branch 3 at q = (1/9, −1/7, 1/7), ×2, 42 cm⁻¹, 4.7 km/s, 2.6 ps, 1.5%; branch 3 at q = (0, 0, 1/7), ×2, 33 cm⁻¹, 4.5 km/s, 2.9 ps, 1.5%. The modes nearest Γ also stand for the longer waves that the mesh misses, so their shares, and those of the lowest frequencies, depend on the mesh. The four-phonon rates are sampled at random, so the lifetime and share of a mode that is scattered mostly that way can be far off.", "It would be 27% higher without four-phonon scattering, the same with one isotope of each element, and the same by relaxation times, which treat every collision as resisting the flow. Tunnelling between modes gives 63% of it, or 0.84 W/(m K), which is left out of the shares of the heat above. Our own correction for the longest sound waves, which phono3py's mesh samples poorly, gives 6% of the conductivity. In grains of 100 nm, whose walls scatter every phonon, it is 1.29 W/(m K), or 97% as much. That includes 0.84 W/(m K) of tunnelling, which was calculated again with the walls' scattering added to the modes' widths. Of the heat in those grains, tunnelling aside, half is carried below 48 cm⁻¹ and nine tenths below 180, and the lowest three branches carry 70%. With tunnelling, the conductivity within such a grain is 1.20 W/(m K) along a, 1.25 along b and 1.17 along c. Tunnelling isn't calculated again for the mean values without four-phonon scattering and with one isotope of each element, but is held at 0.84 W/(m K).", "By the fitted force constants, the lowest optical mode at Γ is 58 cm⁻¹, with 46% of its kinetic energy on Mo, 35% on O and 19% on K; and the lowest mode of the waves that double the cell, at q = (0, 0, 1/2), is 33 cm⁻¹, with 41% of its kinetic energy on Mo, 34% on O and 18% on K. Under 40 cm⁻¹ the fit can be off by tens of cm⁻¹, and can hide a weak instability. A mode can be low because its atoms are heavy, so these shares needn't show which atom is held most loosely.", "At 600 K its phonons are strongly damped. Heat then also shifts their frequencies, which is left out, and can change the value by a third or more. The widths and the four-phonon share may be too high, and the conductivity too low, since the crystal has stiff bonds, with phonons up to 3471 cm⁻¹, and where such bonds swing, as in a molecular ion, this method can overstate four-phonon scattering. Hydrogen's zero-point motion is large, and its effect on the force constants is left out. In our test, r²SCAN gave LiH 1.5 times its measured conductivity, and NaH 3 times a pressed pellet's.", "A separate calculation of its harmonic spectrum, by frozen waves, found no imaginary mode at its own wavevectors.", "The remaining notes are on the crystal's structure and ground state.", "Learned potentials relaxed some other structures of this formula and put them higher, and DFT didn't calculate them, so one may still be lower."]}, "run_times": {"this_property": ["Drawing of randomly displaced supercells: 3 s on 4 vCPUs (AMD EPYC).", "r²SCAN single point, 124 runs: from 5 s (76 atoms, 4 k-points) to 21 s (95 atoms, 9 k-points) on 16 vCPUs (AMD EPYC), summing to 22 min.", "r²SCAN single point, 22 runs: from 16 s (57 atoms, 4 k-points) to 25 s (57 atoms, 6 k-points) on 4 vCPUs (AMD EPYC), summing to 7.8 min.", "r²SCAN DFPT permittivity and Born charges with their ground state (19 atoms, 48 k-points, further k-points of its own for the field's response): 12 s on 16 vCPUs (AMD EPYC).", "phono3py and FourPhonon, phonon Boltzmann transport with three-phonon scattering and randomly sampled four-phonon processes, after a fit of force constants to given forces (19 atoms, 441 three-phonon q-points): 10 min on 16 vCPUs (AMD EPYC).", "Together these used 9.2 vCPU-hours."]}}